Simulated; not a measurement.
{"material": "amorphous AlScO₃ on GaN", "family": "amorphous insulators on GaN and silicon carbide", "design": {"channel": "GaN", "host": "Sc", "guest": "Al", "share": 0.5, "nitrogen": 0}, "what": "one periodic stack of amorphous AlScO₃ and GaN(0001), with two interfaces", "formula": "Al24Ga120Sc24H18N120O81", "method": "Quenched from the melt with the learned potential PET-MAD, and partly relaxed in r²SCAN with the channel's inner planes held. The barriers use this stack's line-up, HSE06 edges for the channel, and dielectric-dependent PBE0 edges for the vibrating glass. The channel is two mirrored halves, whose backs are capped with hydrogen and face each other across a gap.", "check_against_measurements": {"summary": "Barriers for holes were compared with 18 photoemission values from three groups, mostly of simple oxides on GaN. A change of insulator within one group's values was 0.63 eV off, against 1.03 eV for predicting no change, but among the metal oxides alone it was hardly better than predicting no change. Barriers for electrons failed the same check (1.6 eV off, no better than no change), and oxynitrides, the interface's own dipole and the other properties are unchecked.", "properties": {"barrier for holes": {"bar": "missed, with an error in a change of 0.63 eV, where 0.5 was allowed and predicting no change gives 1.03", "least_change_taken_as_resolved": "0.65 eV"}}, "failed": {"barrier for electrons": "an error in a change of 1.63 eV, against a bar of 0.50 and 1.60 for predicting no change"}}, "known_limit": "Against 12 measured cases on GaN and SiC, ten of this method's conduction edges were within about 0.8 eV, as often high as low. MgO's was about 3 eV too low, and that of an oxide of Al and Ti 1.5 eV too high. So a change in the barrier for electrons between insulators was no better than predicting none.", "caveats": ["By our own rule, a cell is partly crystallised if its cations' strongest Bragg peak is over half a perfect crystal's. Glassy ones have 0.15 to 0.4 of it, and some lie between.", "The hybrid's gaps of these glasses can miss those of real films by about 2 eV either way. Silica's is 9.9 eV against a measured 8.9 (Afanas'ev and Stesmans, 2000), and MgO's barriers on GaN are 2.3 eV for holes and 0.1 for electrons, against a measured 1.2 and 2.8 (Supardan and colleagues, 2019)."], "against_photoemission": "This very pair wasn't compared. In the check's Al₂O₃ on GaN, the insulator's conduction edge over the channel's valence edge is 0.13 eV above the median of 3 series of measurements (whose values span 0.8 eV), and the barrier for holes is within 0.1 eV of the median of 2 series of measurements (whose values span 0.8 eV). In the check's Al₀.₆₄Ti₀.₃₆O₁.₆₈ on GaN, the insulator's conduction edge over the channel's valence edge is 1.55 eV above one group's measured value, and the barrier for holes is 0.66 eV above one group's measured value. This design may miss by another amount.", "quench_ps": 13.8, "partly_crystallised": false, "strongest_bragg_peak_of_the_cations": 0.252, "barriers_ev": {"electrons": 2.03, "holes": 1.35}, "r2scan_gap_at_one_k_point_ev": 2.018, "largest_force_left_ev_angstrom": 0.035, "structure_from_learned_potential": {"lattice_angstrom": [[9.567, 5.524, 0.0], [-9.567, 5.524, 0.0], [0.0, 0.0, 45.477]], "sites_fractional": [["Ga", 0.0041, 0.5068, 0.617], ["Ga", 0.1728, 0.8415, 0.6174], ["Ga", 0.006, 0.01, 0.6198], ["Ga", 0.1708, 0.3417, 0.6181], ["Ga", 0.3337, 0.6716, 0.6156], ["Ga", 0.3345, 0.177, 0.6134], ["Ga", 0.5012, 0.505, 0.6149], ["Ga", 0.6716, 0.8423, 0.6178], ["Ga", 0.503, 0.0111, 0.6185], ["Ga", 0.6682, 0.336, 0.6176], ["Ga", 0.8331, 0.6727, 0.6173], ["Ga", 0.839, 0.1755, 0.6171], ["N", 0.1674, 0.6739, 0.6023], ["N", 0.337, 0.0071, 0.6023], ["N", 0.1651, 0.1741, 0.6021], ["N", 0.3343, 0.5045, 0.6018], ["N", 0.5036, 0.8427, 0.6045], ["N", 0.5061, 0.3409, 0.602], ["N", 0.6692, 0.6747, 0.6023], ["N", 0.8381, 0.0073, 0.6038], ["N", 0.6704, 0.1709, 0.6028], ["N", 0.8353, 0.5062, 0.6035], ["N", 0.003, 0.8403, 0.605], ["N", 0.0044, 0.3405, 0.6031], ["Ga", 0.1663, 0.6675, 0.5597], ["Ga", 0.334, 0.0001, 0.5597], ["Ga", 0.1652, 0.1674, 0.5597], ["Ga", 0.3327, 0.4998, 0.5595], ["Ga", 0.5011, 0.8351, 0.5606], ["Ga", 0.5016, 0.3346, 0.5593], ["Ga", 0.6674, 0.6681, 0.5598], ["Ga", 0.8344, 0.001, 0.5606], ["Ga", 0.667, 0.1668, 0.5601], ["Ga", 0.8336, 0.5007, 0.5604], ["Ga", 0.0006, 0.8346, 0.5609], ["Ga", 0.0009, 0.3342, 0.5601], ["N", 0.0, 0.5, 0.5458], ["N", 0.1667, 0.8333, 0.5458], ["N", 0.0, 0.0, 0.5458], ["N", 0.1667, 0.3333, 0.5458], ["N", 0.3333, 0.6667, 0.5458], ["N", 0.3333, 0.1667, 0.5458], ["N", 0.5, 0.5, 0.5458], ["N", 0.6667, 0.8333, 0.5458], ["N", 0.5, 0.0, 0.5458], ["N", 0.6667, 0.3333, 0.5458], ["N", 0.8333, 0.6667, 0.5458], ["N", 0.8333, 0.1667, 0.5458], ["Ga", 0.0, 0.5, 0.5027], ["Ga", 0.1667, 0.8333, 0.5027], ["Ga", 0.0, 0.0, 0.5027], ["Ga", 0.1667, 0.3333, 0.5027], ["Ga", 0.3333, 0.6667, 0.5027], ["Ga", 0.3333, 0.1667, 0.5027], ["Ga", 0.5, 0.5, 0.5027], ["Ga", 0.6667, 0.8333, 0.5027], ["Ga", 0.5, 0.0, 0.5027], ["Ga", 0.6667, 0.3333, 0.5027], ["Ga", 0.8333, 0.6667, 0.5027], ["Ga", 0.8333, 0.1667, 0.5027], ["N", 0.1667, 0.6667, 0.4887], ["N", 0.3333, 1.0, 0.4887], ["N", 0.1667, 0.1667, 0.4887], ["N", 0.3333, 0.5, 0.4887], ["N", 0.5, 0.8333, 0.4887], ["N", 0.5, 0.3333, 0.4887], ["N", 0.6667, 0.6667, 0.4887], ["N", 0.8333, 1.0, 0.4887], ["N", 0.6667, 0.1667, 0.4887], ["N", 0.8333, 0.5, 0.4887], ["N", 0.0, 0.8333, 0.4887], ["N", 1.0, 0.3333, 0.4887], ["Ga", 0.1667, 0.6667, 0.4456], ["Ga", 0.3333, 1.0, 0.4456], ["Ga", 0.1667, 0.1667, 0.4456], ["Ga", 0.3333, 0.5, 0.4456], ["Ga", 0.5, 0.8333, 0.4456], ["Ga", 0.5, 0.3333, 0.4456], ["Ga", 0.6667, 0.6667, 0.4456], ["Ga", 0.8333, 1.0, 0.4456], ["Ga", 0.6667, 0.1667, 0.4456], ["Ga", 0.8333, 0.5, 0.4456], ["Ga", 0.0, 0.8333, 0.4456], ["Ga", 1.0, 0.3333, 0.4456], ["N", 0.0, 0.5, 0.4316], ["N", 0.1667, 0.8333, 0.4316], ["N", 0.0, 0.0, 0.4316], ["N", 0.1667, 0.3333, 0.4316], ["N", 0.3333, 0.6667, 0.4316], ["N", 0.3333, 0.1667, 0.4316], ["N", 0.5, 0.5, 0.4316], ["N", 0.6667, 0.8333, 0.4316], ["N", 0.5, 0.0, 0.4316], ["N", 0.6667, 0.3333, 0.4316], ["N", 0.8333, 0.6667, 0.4316], ["N", 0.8333, 0.1667, 0.4316], ["Ga", 0.0, 0.5, 0.3885], ["Ga", 0.1667, 0.8333, 0.3885], ["Ga", 0.0, 0.0, 0.3885], ["Ga", 0.1667, 0.3333, 0.3885], ["Ga", 0.3333, 0.6667, 0.3885], ["Ga", 0.3333, 0.1667, 0.3885], ["Ga", 0.5, 0.5, 0.3885], ["Ga", 0.6667, 0.8333, 0.3885], ["Ga", 0.5, 0.0, 0.3885], ["Ga", 0.6667, 0.3333, 0.3885], ["Ga", 0.8333, 0.6667, 0.3885], ["Ga", 0.8333, 0.1667, 0.3885], ["N", 0.1667, 0.6667, 0.3744], ["N", 0.3333, 1.0, 0.3744], ["N", 0.1667, 0.1667, 0.3744], ["N", 0.3333, 0.5, 0.3744], ["N", 0.5, 0.8333, 0.3744], ["N", 0.5, 0.3333, 0.3744], ["N", 0.6667, 0.6667, 0.3744], ["N", 0.8333, 1.0, 0.3744], ["N", 0.6667, 0.1667, 0.3744], ["N", 0.8333, 0.5, 0.3744], ["N", 0.0, 0.8333, 0.3744], ["N", 1.0, 0.3333, 0.3744], ["H", 0.3333, 1.0, 0.352], ["H", 0.1667, 0.1667, 0.352], ["H", 0.3333, 0.5, 0.352], ["H", 0.5, 0.8333, 0.352], ["H", 0.6667, 0.6667, 0.352], ["H", 0.6667, 0.1667, 0.352], ["H", 0.8333, 0.5, 0.352], ["H", 0.0, 0.8333, 0.352], ["H", 1.0, 0.3333, 0.352], ["Ga", 0.0038, 0.4924, 0.0025], ["Ga", 0.1643, 0.8264, 0.9987], ["Ga", 0.0027, 0.9968, 0.9996], ["Ga", 0.1671, 0.3301, 0.9997], ["Ga", 0.3373, 0.6617, 0.9997], ["Ga", 0.3328, 0.164, 0.0003], ["Ga", 0.5006, 0.4942, 0.9987], ["Ga", 0.6696, 0.8304, 0.0071], ["Ga", 0.5009, 0.9989, 0.0013], ["Ga", 0.6703, 0.3281, 0.0006], ["Ga", 0.8397, 0.6614, 0.9987], ["Ga", 0.8363, 0.1644, 1.0], ["N", 0.1724, 0.6651, 0.014], ["N", 0.3304, 0.9944, 0.014], ["N", 0.1678, 0.1652, 0.0143], ["N", 0.3357, 0.4949, 0.014], ["N", 0.5015, 0.8303, 0.0139], ["N", 0.5025, 0.3308, 0.0138], ["N", 0.6701, 0.6623, 0.013], ["N", 0.8357, 0.997, 0.0144], ["N", 0.6698, 0.1619, 0.015], ["N", 0.8359, 0.495, 0.0147], ["N", 0.9995, 0.8297, 0.014], ["N", 0.0022, 0.3266, 0.0157], ["Ga", 0.1676, 0.6673, 0.0569], ["Ga", 0.332, 0.9991, 0.0568], ["Ga", 0.1672, 0.1671, 0.0569], ["Ga", 0.3333, 0.4987, 0.0568], ["Ga", 0.4985, 0.8329, 0.0578], ["Ga", 0.5002, 0.3328, 0.0567], ["Ga", 0.6673, 0.664, 0.0573], ["Ga", 0.8356, 0.0017, 0.0578], ["Ga", 0.6676, 0.1667, 0.0574], ["Ga", 0.8335, 0.4992, 0.0572], ["Ga", 0.0001, 0.8329, 0.0567], ["Ga", 0.0007, 0.3325, 0.0577], ["N", 0.0, 0.5, 0.0712], ["N", 0.1667, 0.8333, 0.0712], ["N", 0.0, 0.0, 0.0712], ["N", 0.1667, 0.3333, 0.0712], ["N", 0.3333, 0.6667, 0.0712], ["N", 0.3333, 0.1667, 0.0712], ["N", 0.5, 0.5, 0.0712], ["N", 0.6667, 0.8333, 0.0712], ["N", 0.5, 0.0, 0.0712], ["N", 0.6667, 0.3333, 0.0712], ["N", 0.8333, 0.6667, 0.0712], ["N", 0.8333, 0.1667, 0.0712], ["Ga", 0.0, 0.5, 0.1142], ["Ga", 0.1667, 0.8333, 0.1142], ["Ga", 0.0, 0.0, 0.1142], ["Ga", 0.1667, 0.3333, 0.1142], ["Ga", 0.3333, 0.6667, 0.1142], ["Ga", 0.3333, 0.1667, 0.1142], ["Ga", 0.5, 0.5, 0.1142], ["Ga", 0.6667, 0.8333, 0.1142], ["Ga", 0.5, 0.0, 0.1142], ["Ga", 0.6667, 0.3333, 0.1142], ["Ga", 0.8333, 0.6667, 0.1142], ["Ga", 0.8333, 0.1667, 0.1142], ["N", 0.1667, 0.6667, 0.1283], ["N", 0.3333, 1.0, 0.1283], ["N", 0.1667, 0.1667, 0.1283], ["N", 0.3333, 0.5, 0.1283], ["N", 0.5, 0.8333, 0.1283], ["N", 0.5, 0.3333, 0.1283], ["N", 0.6667, 0.6667, 0.1283], ["N", 0.8333, 1.0, 0.1283], ["N", 0.6667, 0.1667, 0.1283], ["N", 0.8333, 0.5, 0.1283], ["N", 0.0, 0.8333, 0.1283], ["N", 1.0, 0.3333, 0.1283], ["Ga", 0.1667, 0.6667, 0.1713], ["Ga", 0.3333, 1.0, 0.1713], ["Ga", 0.1667, 0.1667, 0.1713], ["Ga", 0.3333, 0.5, 0.1713], ["Ga", 0.5, 0.8333, 0.1713], ["Ga", 0.5, 0.3333, 0.1713], ["Ga", 0.6667, 0.6667, 0.1713], ["Ga", 0.8333, 1.0, 0.1713], ["Ga", 0.6667, 0.1667, 0.1713], ["Ga", 0.8333, 0.5, 0.1713], ["Ga", 0.0, 0.8333, 0.1713], ["Ga", 1.0, 0.3333, 0.1713], ["N", 0.0, 0.5, 0.1854], ["N", 0.1667, 0.8333, 0.1854], ["N", 0.0, 0.0, 0.1854], ["N", 0.1667, 0.3333, 0.1854], ["N", 0.3333, 0.6667, 0.1854], ["N", 0.3333, 0.1667, 0.1854], ["N", 0.5, 0.5, 0.1854], ["N", 0.6667, 0.8333, 0.1854], ["N", 0.5, 0.0, 0.1854], ["N", 0.6667, 0.3333, 0.1854], ["N", 0.8333, 0.6667, 0.1854], ["N", 0.8333, 0.1667, 0.1854], ["Ga", 0.0, 0.5, 0.2284], ["Ga", 0.1667, 0.8333, 0.2284], ["Ga", 0.0, 0.0, 0.2284], ["Ga", 0.1667, 0.3333, 0.2284], ["Ga", 0.3333, 0.6667, 0.2284], ["Ga", 0.3333, 0.1667, 0.2284], ["Ga", 0.5, 0.5, 0.2284], ["Ga", 0.6667, 0.8333, 0.2284], ["Ga", 0.5, 0.0, 0.2284], ["Ga", 0.6667, 0.3333, 0.2284], ["Ga", 0.8333, 0.6667, 0.2284], ["Ga", 0.8333, 0.1667, 0.2284], ["N", 0.1667, 0.6667, 0.2425], ["N", 0.3333, 1.0, 0.2425], ["N", 0.1667, 0.1667, 0.2425], ["N", 0.3333, 0.5, 0.2425], ["N", 0.5, 0.8333, 0.2425], ["N", 0.5, 0.3333, 0.2425], ["N", 0.6667, 0.6667, 0.2425], ["N", 0.8333, 1.0, 0.2425], ["N", 0.6667, 0.1667, 0.2425], ["N", 0.8333, 0.5, 0.2425], ["N", 0.0, 0.8333, 0.2425], ["N", 1.0, 0.3333, 0.2425], ["H", 0.3333, 1.0, 0.2649], ["H", 0.1667, 0.1667, 0.2649], ["H", 0.3333, 0.5, 0.2649], ["H", 0.5, 0.8333, 0.2649], ["H", 0.6667, 0.6667, 0.2649], ["H", 0.6667, 0.1667, 0.2649], ["H", 0.8333, 0.5, 0.2649], ["H", 0.0, 0.8333, 0.2649], ["H", 1.0, 0.3333, 0.2649], ["O", 0.3262, 0.3813, 0.7141], ["O", 0.3534, 0.2615, 0.8758], ["O", 0.1804, 0.3533, 0.6595], ["O", 0.3543, 0.6414, 0.9597], ["Al", 0.4832, 0.615, 0.9342], ["O", 0.6872, 0.3267, 0.6575], ["O", 0.6005, 0.8012, 0.9271], ["O", 0.5958, 0.7949, 0.8656], ["O", 0.0158, 0.0359, 0.6601], ["O", 0.0982, 0.8257, 0.8982], ["O", 0.4017, 0.5352, 0.8336], ["Sc", 0.7484, 0.9165, 0.7663], ["Al", 0.6743, 0.9376, 0.8408], ["O", 0.9351, 0.7005, 0.8467], ["Al", 0.3865, 0.8431, 0.7393], ["O", 0.7834, 0.8843, 0.7208], ["Al", 0.0173, 0.1678, 0.9416], ["Sc", 0.8727, 0.7603, 0.7329], ["O", 0.9429, 0.66, 0.7594], ["Al", 0.4929, 0.1605, 0.9433], ["O", 0.4318, 0.5282, 0.7654], ["Al", 0.6845, 0.1732, 0.6774], ["O", 0.0939, 0.017, 0.8556], ["O", 0.0121, 0.458, 0.7529], ["Al", 0.9922, 0.8453, 0.8706], ["O", 0.4109, 0.0105, 0.7458], ["O", 0.3836, 0.8102, 0.8915], ["O", 0.214, 0.8652, 0.6579], ["O", 0.9007, 0.4118, 0.8398], ["O", 0.7283, 0.5492, 0.7169], ["O", 0.1835, 0.518, 0.7075], ["O", 0.5027, 0.527, 0.655], ["O", 0.0182, 0.1956, 0.7059], ["O", 0.5186, 0.3011, 0.9174], ["O", 0.0179, 0.0199, 0.9598], ["O", 0.9548, 0.2207, 0.909], ["O", 0.7883, 0.4223, 0.7889], ["Al", 0.9963, 0.6135, 0.9421], ["Sc", 0.1679, 0.9771, 0.9336], ["Sc", 0.9755, 0.4115, 0.7954], ["O", 0.0532, 0.9556, 0.7399], ["Sc", 0.518, 0.4726, 0.732], ["O", 0.1679, 0.642, 0.8623], ["O", 0.9891, 0.6043, 0.707], ["Al", 0.4449, 0.9931, 0.8248], ["O", 0.3418, 0.2783, 0.8199], ["O", 0.6552, 0.5591, 0.8186], ["O", 0.8418, 0.1869, 0.6584], ["Sc", 0.7092, 0.2638, 0.8233], ["Sc", 0.4951, 0.163, 0.8821], ["O", 0.2611, 0.6917, 0.7613], ["O", 0.5182, 0.5054, 0.9581], ["O", 0.6602, 0.3024, 0.9604], ["O", 0.5554, 0.6576, 0.7034], ["Sc", 0.5635, 0.6464, 0.7976], ["Sc", 0.6853, 0.4865, 0.9318], ["Al", 0.0087, 0.5896, 0.845], ["Al", 0.4545, 0.162, 0.7664], ["Al", 0.2452, 0.3696, 0.8121], ["Al", 0.6885, 0.7735, 0.8956], ["Sc", 0.8554, 0.0274, 0.685], ["O", 0.8686, 0.8729, 0.8901], ["O", 0.6955, 0.8381, 0.6586], ["O", 0.856, 0.4766, 0.9183], ["Al", 0.9452, 0.1366, 0.8151], ["O", 0.323, 0.4945, 0.9149], ["O", 0.7991, 0.6534, 0.6586], ["O", 0.8635, 0.1667, 0.9604], ["Al", 0.5887, 0.8434, 0.7102], ["O", 0.1248, 0.8024, 0.9587], ["O", 0.5044, 0.0585, 0.6594], ["O", 0.4038, 0.7875, 0.7039], ["O", 0.0969, 0.2551, 0.8358], ["Al", 0.653, 0.6685, 0.6705], ["Al", 0.3384, 0.0405, 0.6695], ["Al", 0.233, 0.6738, 0.799], ["O", 0.7973, 0.3183, 0.705], ["O", 0.368, 0.8056, 0.8207], ["Sc", 0.008, 0.1285, 0.8762], ["O", 0.1614, 0.282, 0.7748], ["Sc", 0.8213, 0.2796, 0.9284], ["O", 0.6737, 0.0246, 0.6977], ["O", 0.3644, 0.0274, 0.9165], ["O", 0.0064, 0.5123, 0.6578], ["O", 0.1986, 0.8105, 0.7253], ["Sc", 0.1867, 0.1928, 0.6841], ["O", 0.1958, 0.4985, 0.8013], ["O", 0.1438, 0.6206, 0.9215], ["O", 0.3365, 0.1592, 0.9595], ["O", 0.2716, 0.1073, 0.7668], ["O", 0.6086, 0.3158, 0.8535], ["O", 0.8475, 0.6271, 0.9593], ["Sc", 0.8309, 0.5047, 0.6788], ["Sc", 0.3343, 0.3096, 0.9186], ["Sc", 0.3494, 0.5343, 0.6815], ["O", 0.0241, 0.4852, 0.9627], ["Sc", 0.7842, 0.424, 0.742], ["O", 0.6118, 0.5939, 0.9053], ["Al", 0.2032, 0.7466, 0.8941], ["O", 0.5641, 0.3247, 0.7494], ["O", 0.1386, 0.144, 0.9144], ["Al", 0.2318, 0.9824, 0.7347], ["Sc", 0.8478, 0.6272, 0.7996], ["O", 0.5191, 0.1309, 0.7991], ["O", 0.0621, 0.6363, 0.8072], ["O", 0.6491, 0.8555, 0.8064], ["O", 0.498, 0.0102, 0.9615], ["Al", 0.108, 0.1019, 0.7655], ["Al", 0.2665, 0.1392, 0.8461], ["Sc", 0.0063, 0.3566, 0.6878], ["Sc", 0.1967, 0.7014, 0.6836], ["O", 0.8452, 0.2047, 0.8004], ["Al", 0.1957, 0.5109, 0.9408], ["O", 0.6015, 0.0483, 0.8448], ["O", 0.9517, 0.0299, 0.7871], ["Sc", 0.5144, 0.9299, 0.9229], ["O", 0.2797, 0.079, 0.7023], ["O", 0.6342, 0.1342, 0.9112], ["O", 0.1592, 0.335, 0.9579], ["O", 0.3095, 0.6541, 0.655], ["O", 0.3205, 0.1749, 0.653], ["O", 0.7508, 0.7293, 0.7708], ["Al", 0.08, 0.6403, 0.7416], ["O", 0.3495, 0.0384, 0.8487], ["Sc", 0.5066, 0.4204, 0.8461], ["Sc", 0.2281, 0.4565, 0.7485], ["Sc", 0.3779, 0.6857, 0.8571], ["O", 0.5584, 0.8604, 0.7494], ["O", 0.8513, 0.0449, 0.8469]]}, "structure_after_r2scan": {"lattice_angstrom": [[9.567, 5.524, 0.0], [-9.567, 5.524, 0.0], [0.0, 0.0, 45.477]], "sites_fractional": [["Ga", 0.0012, 0.5035, 0.6169], ["Ga", 0.1697, 0.8381, 0.6171], ["Ga", 0.0025, 0.007, 0.6194], ["Ga", 0.1677, 0.338, 0.6177], ["Ga", 0.3307, 0.6685, 0.6158], ["Ga", 0.3316, 0.1738, 0.6136], ["Ga", 0.4985, 0.5025, 0.6145], ["Ga", 0.6691, 0.8393, 0.6175], ["Ga", 0.4994, 0.0082, 0.6182], ["Ga", 0.6655, 0.3332, 0.617], ["Ga", 0.8298, 0.6697, 0.617], ["Ga", 0.8357, 0.1726, 0.617], ["N", 0.1648, 0.6711, 0.6022], ["N", 0.3341, 0.0045, 0.6021], ["N", 0.1628, 0.1712, 0.602], ["N", 0.3316, 0.5021, 0.6017], ["N", 0.5007, 0.8399, 0.6046], ["N", 0.5029, 0.3379, 0.602], ["N", 0.6667, 0.6723, 0.6021], ["N", 0.8354, 0.005, 0.6036], ["N", 0.6675, 0.168, 0.6027], ["N", 0.8328, 0.5037, 0.6033], ["N", 0.0001, 0.8375, 0.6049], ["N", 0.0016, 0.3375, 0.6031], ["Ga", 0.166, 0.6672, 0.5598], ["Ga", 0.3338, 1.0, 0.5597], ["Ga", 0.165, 0.1672, 0.5598], ["Ga", 0.3323, 0.4996, 0.5595], ["Ga", 0.5006, 0.8348, 0.5607], ["Ga", 0.5011, 0.3341, 0.5594], ["Ga", 0.6671, 0.6678, 0.5596], ["Ga", 0.8341, 0.0008, 0.5606], ["Ga", 0.6667, 0.1664, 0.5601], ["Ga", 0.8333, 0.5006, 0.5603], ["Ga", 0.0002, 0.8343, 0.5609], ["Ga", 0.0006, 0.3338, 0.5602], ["N", 0.0, 0.5, 0.5458], ["N", 0.1667, 0.8333, 0.5458], ["N", 0.0, 0.0, 0.5458], ["N", 0.1667, 0.3333, 0.5458], ["N", 0.3333, 0.6667, 0.5458], ["N", 0.3333, 0.1667, 0.5458], ["N", 0.5, 0.5, 0.5458], ["N", 0.6667, 0.8333, 0.5458], ["N", 0.5, 0.0, 0.5458], ["N", 0.6667, 0.3333, 0.5458], ["N", 0.8333, 0.6667, 0.5458], ["N", 0.8333, 0.1667, 0.5458], ["Ga", 0.0, 0.5, 0.5027], ["Ga", 0.1667, 0.8333, 0.5027], ["Ga", 0.0, 0.0, 0.5027], ["Ga", 0.1667, 0.3333, 0.5027], ["Ga", 0.3333, 0.6667, 0.5027], ["Ga", 0.3333, 0.1667, 0.5027], ["Ga", 0.5, 0.5, 0.5027], ["Ga", 0.6667, 0.8333, 0.5027], ["Ga", 0.5, 0.0, 0.5027], ["Ga", 0.6667, 0.3333, 0.5027], ["Ga", 0.8333, 0.6667, 0.5027], ["Ga", 0.8333, 0.1667, 0.5027], ["N", 0.1667, 0.6667, 0.4887], ["N", 0.3333, 1.0, 0.4887], ["N", 0.1667, 0.1667, 0.4887], ["N", 0.3333, 0.5, 0.4887], ["N", 0.5, 0.8333, 0.4887], ["N", 0.5, 0.3333, 0.4887], ["N", 0.6667, 0.6667, 0.4887], ["N", 0.8333, 1.0, 0.4887], ["N", 0.6667, 0.1667, 0.4887], ["N", 0.8333, 0.5, 0.4887], ["N", 0.0, 0.8333, 0.4887], ["N", 1.0, 0.3333, 0.4887], ["Ga", 0.1667, 0.6667, 0.4456], ["Ga", 0.3333, 1.0, 0.4456], ["Ga", 0.1667, 0.1667, 0.4456], ["Ga", 0.3333, 0.5, 0.4456], ["Ga", 0.5, 0.8333, 0.4456], ["Ga", 0.5, 0.3333, 0.4456], ["Ga", 0.6667, 0.6667, 0.4456], ["Ga", 0.8333, 1.0, 0.4456], ["Ga", 0.6667, 0.1667, 0.4456], ["Ga", 0.8333, 0.5, 0.4456], ["Ga", 0.0, 0.8333, 0.4456], ["Ga", 1.0, 0.3333, 0.4456], ["N", 0.0, 0.5, 0.4316], ["N", 0.1667, 0.8333, 0.4316], ["N", 0.0, 0.0, 0.4316], ["N", 0.1667, 0.3333, 0.4316], ["N", 0.3333, 0.6667, 0.4316], ["N", 0.3333, 0.1667, 0.4316], ["N", 0.5, 0.5, 0.4316], ["N", 0.6667, 0.8333, 0.4316], ["N", 0.5, 0.0, 0.4316], ["N", 0.6667, 0.3333, 0.4316], ["N", 0.8333, 0.6667, 0.4316], ["N", 0.8333, 0.1667, 0.4316], ["Ga", 0.0, 0.5, 0.3885], ["Ga", 0.1667, 0.8333, 0.3885], ["Ga", 0.0, 0.0, 0.3885], ["Ga", 0.1667, 0.3333, 0.3885], ["Ga", 0.3333, 0.6667, 0.3885], ["Ga", 0.3333, 0.1667, 0.3885], ["Ga", 0.5, 0.5, 0.3885], ["Ga", 0.6667, 0.8333, 0.3885], ["Ga", 0.5, 0.0, 0.3885], ["Ga", 0.6667, 0.3333, 0.3885], ["Ga", 0.8333, 0.6667, 0.3885], ["Ga", 0.8333, 0.1667, 0.3885], ["N", 0.1667, 0.6667, 0.3744], ["N", 0.3333, 1.0, 0.3744], ["N", 0.1667, 0.1667, 0.3744], ["N", 0.3333, 0.5, 0.3744], ["N", 0.5, 0.8333, 0.3744], ["N", 0.5, 0.3333, 0.3744], ["N", 0.6667, 0.6667, 0.3744], ["N", 0.8333, 1.0, 0.3744], ["N", 0.6667, 0.1667, 0.3744], ["N", 0.8333, 0.5, 0.3744], ["N", 0.0, 0.8333, 0.3744], ["N", 1.0, 0.3333, 0.3744], ["H", 0.3333, 1.0, 0.352], ["H", 0.1667, 0.1667, 0.352], ["H", 0.3333, 0.5, 0.352], ["H", 0.5, 0.8333, 0.352], ["H", 0.6667, 0.6667, 0.352], ["H", 0.6667, 0.1667, 0.352], ["H", 0.8333, 0.5, 0.352], ["H", 0.0, 0.8333, 0.352], ["H", 1.0, 0.3333, 0.352], ["Ga", 0.0014, 0.4919, 0.0023], ["Ga", 0.1622, 0.8259, 0.9983], ["Ga", 0.0003, 0.9962, 0.9994], ["Ga", 0.1648, 0.3296, 0.9992], ["Ga", 0.3345, 0.6611, 0.9995], ["Ga", 0.3302, 0.1632, 0.9999], ["Ga", 0.4987, 0.4943, 0.9988], ["Ga", 0.6681, 0.8305, 0.0067], ["Ga", 0.4985, 0.999, 0.0009], ["Ga", 0.6675, 0.3274, 0.0001], ["Ga", 0.8375, 0.661, 0.9984], ["Ga", 0.8343, 0.1642, 1.0], ["N", 0.1701, 0.6646, 0.0139], ["N", 0.3282, 0.9942, 0.0139], ["N", 0.1658, 0.165, 0.014], ["N", 0.3334, 0.4945, 0.0138], ["N", 0.4997, 0.8301, 0.0137], ["N", 0.5003, 0.3301, 0.0137], ["N", 0.6685, 0.6623, 0.013], ["N", 0.8341, 0.997, 0.0145], ["N", 0.6678, 0.1619, 0.0147], ["N", 0.8336, 0.4942, 0.0145], ["N", 0.9979, 0.8293, 0.0138], ["N", 0.0008, 0.3266, 0.0155], ["Ga", 0.1673, 0.6673, 0.0568], ["Ga", 0.3315, 0.999, 0.0567], ["Ga", 0.167, 0.1672, 0.0567], ["Ga", 0.3328, 0.4985, 0.0567], ["Ga", 0.4983, 0.833, 0.0576], ["Ga", 0.4999, 0.3326, 0.0566], ["Ga", 0.6673, 0.6641, 0.0572], ["Ga", 0.8354, 0.0017, 0.0577], ["Ga", 0.6674, 0.1667, 0.0572], ["Ga", 0.8331, 0.4991, 0.0571], ["Ga", 0.9999, 0.8329, 0.0565], ["Ga", 0.0006, 0.3325, 0.0576], ["N", 0.0, 0.5, 0.0712], ["N", 0.1667, 0.8333, 0.0712], ["N", 0.0, 0.0, 0.0712], ["N", 0.1667, 0.3333, 0.0712], ["N", 0.3333, 0.6667, 0.0712], ["N", 0.3333, 0.1667, 0.0712], ["N", 0.5, 0.5, 0.0712], ["N", 0.6667, 0.8333, 0.0712], ["N", 0.5, 0.0, 0.0712], ["N", 0.6667, 0.3333, 0.0712], ["N", 0.8333, 0.6667, 0.0712], ["N", 0.8333, 0.1667, 0.0712], ["Ga", 0.0, 0.5, 0.1142], ["Ga", 0.1667, 0.8333, 0.1142], ["Ga", 0.0, 0.0, 0.1142], ["Ga", 0.1667, 0.3333, 0.1142], ["Ga", 0.3333, 0.6667, 0.1142], ["Ga", 0.3333, 0.1667, 0.1142], ["Ga", 0.5, 0.5, 0.1142], ["Ga", 0.6667, 0.8333, 0.1142], ["Ga", 0.5, 0.0, 0.1142], ["Ga", 0.6667, 0.3333, 0.1142], ["Ga", 0.8333, 0.6667, 0.1142], ["Ga", 0.8333, 0.1667, 0.1142], ["N", 0.1667, 0.6667, 0.1283], ["N", 0.3333, 1.0, 0.1283], ["N", 0.1667, 0.1667, 0.1283], ["N", 0.3333, 0.5, 0.1283], ["N", 0.5, 0.8333, 0.1283], ["N", 0.5, 0.3333, 0.1283], ["N", 0.6667, 0.6667, 0.1283], ["N", 0.8333, 1.0, 0.1283], ["N", 0.6667, 0.1667, 0.1283], ["N", 0.8333, 0.5, 0.1283], ["N", 0.0, 0.8333, 0.1283], ["N", 1.0, 0.3333, 0.1283], ["Ga", 0.1667, 0.6667, 0.1713], ["Ga", 0.3333, 1.0, 0.1713], ["Ga", 0.1667, 0.1667, 0.1713], ["Ga", 0.3333, 0.5, 0.1713], ["Ga", 0.5, 0.8333, 0.1713], ["Ga", 0.5, 0.3333, 0.1713], ["Ga", 0.6667, 0.6667, 0.1713], ["Ga", 0.8333, 1.0, 0.1713], ["Ga", 0.6667, 0.1667, 0.1713], ["Ga", 0.8333, 0.5, 0.1713], ["Ga", 0.0, 0.8333, 0.1713], ["Ga", 1.0, 0.3333, 0.1713], ["N", 0.0, 0.5, 0.1854], ["N", 0.1667, 0.8333, 0.1854], ["N", 0.0, 0.0, 0.1854], ["N", 0.1667, 0.3333, 0.1854], ["N", 0.3333, 0.6667, 0.1854], ["N", 0.3333, 0.1667, 0.1854], ["N", 0.5, 0.5, 0.1854], ["N", 0.6667, 0.8333, 0.1854], ["N", 0.5, 0.0, 0.1854], ["N", 0.6667, 0.3333, 0.1854], ["N", 0.8333, 0.6667, 0.1854], ["N", 0.8333, 0.1667, 0.1854], ["Ga", 0.0, 0.5, 0.2284], ["Ga", 0.1667, 0.8333, 0.2284], ["Ga", 0.0, 0.0, 0.2284], ["Ga", 0.1667, 0.3333, 0.2284], ["Ga", 0.3333, 0.6667, 0.2284], ["Ga", 0.3333, 0.1667, 0.2284], ["Ga", 0.5, 0.5, 0.2284], ["Ga", 0.6667, 0.8333, 0.2284], ["Ga", 0.5, 0.0, 0.2284], ["Ga", 0.6667, 0.3333, 0.2284], ["Ga", 0.8333, 0.6667, 0.2284], ["Ga", 0.8333, 0.1667, 0.2284], ["N", 0.1667, 0.6667, 0.2425], ["N", 0.3333, 1.0, 0.2425], ["N", 0.1667, 0.1667, 0.2425], ["N", 0.3333, 0.5, 0.2425], ["N", 0.5, 0.8333, 0.2425], ["N", 0.5, 0.3333, 0.2425], ["N", 0.6667, 0.6667, 0.2425], ["N", 0.8333, 1.0, 0.2425], ["N", 0.6667, 0.1667, 0.2425], ["N", 0.8333, 0.5, 0.2425], ["N", 0.0, 0.8333, 0.2425], ["N", 1.0, 0.3333, 0.2425], ["H", 0.3333, 1.0, 0.2649], ["H", 0.1667, 0.1667, 0.2649], ["H", 0.3333, 0.5, 0.2649], ["H", 0.5, 0.8333, 0.2649], ["H", 0.6667, 0.6667, 0.2649], ["H", 0.6667, 0.1667, 0.2649], ["H", 0.8333, 0.5, 0.2649], ["H", 0.0, 0.8333, 0.2649], ["H", 1.0, 0.3333, 0.2649], ["O", 0.3182, 0.3717, 0.7132], ["O", 0.3417, 0.2542, 0.8751], ["O", 0.1748, 0.3455, 0.6589], ["O", 0.3476, 0.6395, 0.9594], ["Al", 0.4765, 0.6134, 0.9343], ["O", 0.6811, 0.3216, 0.6569], ["O", 0.5899, 0.7998, 0.9266], ["O", 0.583, 0.7872, 0.8653], ["O", 0.0074, 0.0314, 0.6597], ["O", 0.0862, 0.8198, 0.8981], ["O", 0.3883, 0.527, 0.8331], ["Sc", 0.7339, 0.9102, 0.766], ["Al", 0.6596, 0.9289, 0.8403], ["O", 0.9209, 0.6919, 0.847], ["Al", 0.3729, 0.8353, 0.7395], ["O", 0.7708, 0.8778, 0.7207], ["Al", 0.0098, 0.1646, 0.9413], ["Sc", 0.8563, 0.7527, 0.7336], ["O", 0.9255, 0.6468, 0.7587], ["Al", 0.4857, 0.1591, 0.9428], ["O", 0.4188, 0.5208, 0.7645], ["Al", 0.6755, 0.1667, 0.6771], ["O", 0.0801, 0.0077, 0.855], ["O", 0.002, 0.4486, 0.7526], ["Al", 0.9794, 0.8378, 0.8706], ["O", 0.3962, 0.0019, 0.7457], ["O", 0.3722, 0.8072, 0.8906], ["O", 0.2079, 0.8584, 0.6576], ["O", 0.887, 0.4041, 0.839], ["O", 0.7183, 0.5436, 0.7159], ["O", 0.1786, 0.5108, 0.7072], ["O", 0.4981, 0.5224, 0.6544], ["O", 0.0093, 0.1911, 0.7057], ["O", 0.5097, 0.2994, 0.9168], ["O", 0.0111, 0.0174, 0.9597], ["O", 0.9433, 0.2132, 0.9087], ["O", 0.7749, 0.4108, 0.7882], ["Al", 0.9896, 0.6101, 0.9419], ["Sc", 0.16, 0.9742, 0.9334], ["Sc", 0.9627, 0.4013, 0.7951], ["O", 0.0391, 0.9471, 0.7396], ["Sc", 0.5071, 0.4654, 0.7317], ["O", 0.155, 0.635, 0.8619], ["O", 0.9788, 0.5843, 0.707], ["Al", 0.4307, 0.9848, 0.8246], ["O", 0.3267, 0.2689, 0.8192], ["O", 0.6398, 0.5478, 0.8171], ["O", 0.8333, 0.1808, 0.6582], ["Sc", 0.6958, 0.2542, 0.8224], ["Sc", 0.484, 0.1587, 0.8815], ["O", 0.2468, 0.6843, 0.7612], ["O", 0.5145, 0.5066, 0.9583], ["O", 0.6522, 0.301, 0.9599], ["O", 0.5443, 0.6527, 0.7027], ["Sc", 0.5488, 0.639, 0.797], ["Sc", 0.6776, 0.4844, 0.9316], ["Al", 0.9946, 0.5811, 0.8449], ["Al", 0.4403, 0.1542, 0.7661], ["Al", 0.2301, 0.3606, 0.812], ["Al", 0.6781, 0.7712, 0.8955], ["Sc", 0.8462, 0.0215, 0.6849], ["O", 0.8585, 0.8717, 0.8896], ["O", 0.6914, 0.8334, 0.6581], ["O", 0.8482, 0.473, 0.9181], ["Al", 0.9311, 0.127, 0.8148], ["O", 0.3168, 0.4935, 0.9145], ["O", 0.792, 0.648, 0.6581], ["O", 0.8579, 0.1653, 0.9603], ["Al", 0.5756, 0.8372, 0.7099], ["O", 0.1203, 0.7999, 0.9584], ["O", 0.4976, 0.0543, 0.659], ["O", 0.3926, 0.7873, 0.7035], ["O", 0.0823, 0.2452, 0.8354], ["Al", 0.6462, 0.664, 0.6705], ["Al", 0.3307, 0.033, 0.6697], ["Al", 0.2188, 0.6653, 0.799], ["O", 0.7841, 0.3089, 0.7047], ["O", 0.3545, 0.7972, 0.8205], ["Sc", 0.9918, 0.1164, 0.876], ["O", 0.1474, 0.2731, 0.7746], ["Sc", 0.8125, 0.2751, 0.9282], ["O", 0.6637, 0.0175, 0.6972], ["O", 0.355, 0.0239, 0.9163], ["O", 0.9984, 0.5056, 0.6574], ["O", 0.1815, 0.8007, 0.7251], ["Sc", 0.1778, 0.1851, 0.684], ["O", 0.1826, 0.4905, 0.8012], ["O", 0.1355, 0.6161, 0.9208], ["O", 0.3297, 0.1567, 0.9592], ["O", 0.2575, 0.0995, 0.7663], ["O", 0.5949, 0.3077, 0.8524], ["O", 0.8425, 0.6254, 0.9591], ["Sc", 0.8212, 0.498, 0.6784], ["Sc", 0.3245, 0.3062, 0.9177], ["Sc", 0.3401, 0.5221, 0.6805], ["O", 0.0198, 0.4842, 0.9625], ["Sc", 0.7724, 0.4159, 0.7414], ["O", 0.6052, 0.5937, 0.9058], ["Al", 0.1918, 0.7415, 0.8934], ["O", 0.5511, 0.3164, 0.7487], ["O", 0.1291, 0.1394, 0.9139], ["Al", 0.2171, 0.9728, 0.7346], ["Sc", 0.8329, 0.6145, 0.7992], ["O", 0.5045, 0.1219, 0.7987], ["O", 0.0469, 0.6272, 0.8069], ["O", 0.6353, 0.8477, 0.806], ["O", 0.4913, 0.0101, 0.9613], ["Al", 0.0938, 0.0929, 0.7654], ["Al", 0.2524, 0.1309, 0.8458], ["Sc", 0.9949, 0.353, 0.6889], ["Sc", 0.189, 0.6936, 0.6837], ["O", 0.8315, 0.1946, 0.7997], ["Al", 0.1892, 0.5092, 0.9406], ["O", 0.5879, 0.0401, 0.8442], ["O", 0.9374, 0.0209, 0.7867], ["Sc", 0.5011, 0.9266, 0.9225], ["O", 0.2682, 0.069, 0.7021], ["O", 0.6235, 0.1317, 0.911], ["O", 0.1528, 0.3327, 0.9573], ["O", 0.3018, 0.646, 0.6549], ["O", 0.3131, 0.1673, 0.6531], ["O", 0.7345, 0.7203, 0.7702], ["Al", 0.0667, 0.6308, 0.7417], ["O", 0.3368, 0.0317, 0.8484], ["Sc", 0.4926, 0.4113, 0.8446], ["Sc", 0.2161, 0.4471, 0.7481], ["Sc", 0.3646, 0.6771, 0.8571], ["O", 0.5442, 0.8522, 0.7491], ["O", 0.8362, 0.0362, 0.8464]]}, "definitions": "The barrier for holes is the channel's valence edge less the insulator's, and that for electrons is the insulator's conduction edge less the channel's. By our own rule, the glass's valence edge passes over one filled level for every 20 anions, which in oxides usually puts it 0.2 to 0.7 eV under the highest, and with nitrogen can put it further. Its conduction edge passes over up to as many empty levels that are spread over fewer than ten atoms.", "run_times": ["r²SCAN and HSE06 on the channel's crystal (4 atoms): 11 s on 16 vCPUs (Intel Xeon).", "melt, quench and vibrations of the glass with PET-MAD, 6 runs (115 atoms): 2,733 to 3,621 s each on 4 vCPUs (AMD EPYC).", "r²SCAN relaxation of the glass in the DFT code, 6 runs (115 atoms): 91 to 997 s each on 16 vCPUs (AMD EPYC, Intel Xeon).", "levels of the glass in the DFT code, once with HSE06 and twice with dielectric-dependent PBE0, 6 runs (115 atoms): 231 to 349 s each on 16 vCPUs (AMD EPYC, Intel Xeon).", "melt and quench of the insulator on the channel with PET-MAD, 10 runs (297 atoms): 709 to 1,213 s each on 16 vCPUs (AMD EPYC, Intel Xeon).", "r²SCAN relaxation of the stack in the DFT code, 10 runs (387 atoms): 383 to 1,516 s each on 16 vCPUs (AMD EPYC, Intel Xeon)."]}